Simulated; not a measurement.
{"formula": "La2Au3ZnIn4", "space_group": "P-4m2", "property": "orbital make-up of the electronic states", "method": {"name": "r²SCAN, with Löwdin's projections of the states", "program": "our DFT code", "known_error": "In our tests on 61 crystals, our DFT code and VASP agreed within 0.05 eV on a centre and 1 point on a share nine times in ten, but another choice of orbitals often changes a share by 10 to 60% of itself, and typically moves a centre by 0.1 eV, or by 0.3 for an early metal's d and 0.7 for a metal's p."}, "notes": ["Our DFT code projects the states on free atoms' orbitals, made orthogonal by Löwdin's method, and our own script averages over energy, so counts and shares are approximate.", "A shell's centre is the mean energy of the middle 80% of its filled states, over all its element's atoms, and its marks are the means around their 10% and 90% points. Its count includes its share of the bonds, so a formally empty shell has one too.", "In our tests against measurement (in arXiv:1505.05245 and arXiv:2007.11150), r²SCAN put the d states of Zn and Cd 1.6 to 3.2 eV too high.", "Energies are from the Fermi level, and states are counted down to −12 eV, or −17 for La 5d, Zn 3d, In 5s and In 5p. A shell may have gaps between its marks, so its centre is a mean and needn't be a level. Weight in a distant band can pull a mark far out, and the centre too.", "Densities of states are of both spins, and are converged to about 5%, except beside narrow peaks and in dips. Those at the Fermi level are averaged over about 0.1 eV, so beside a steep edge they take in its tail.", "The rest of the states lies in shells that aren't named, such as most elements' outer s, or in no orbital, as between the atoms. Most metals' empty p shells aren't projected on, so their neighbours' counts and shares take in part of that weight.", "The d shell of La is wide enough to take in part of the neighbours' states, so its weight in the filled states and at the Fermi level can be too high.", "The f shell of La is empty in the free atom, so its count is mixed in from other states, and its weight in the filled states and at the Fermi level depends much on the projection.", "These states are calculated without spin–orbit coupling, which would split Au 5d and In 5p."], "structure": {"cell": {"a": 4.557, "c": 11.499}, "sites": [["La", "2g", 0, 0.5, 0.2439], ["Au", "1a", 0, 0, 0], ["Au", "2g", 0, 0.5, 0.6394], ["Zn", "1b", 0.5, 0.5, 0], ["In", "1c", 0.5, 0.5, 0.5], ["In", "1d", 0, 0, 0.5], ["In", "2g", 0, 0.5, 0.8707]], "relaxed_in": "r²SCAN", "starting_structure": "a calculated one from the Alexandria database"}, "values": {"filled_shells": {"La 5d": {"electrons_per_atom": 2.1, "centre_eV": -2.07, "lower_mark_eV": -6.2, "upper_mark_eV": -0.2}, "La 4f": {"electrons_per_atom": 0.1, "centre_eV": -1.5, "lower_mark_eV": -5.0, "upper_mark_eV": -0.2}, "Au 5d": {"electrons_per_atom": 9.6, "centre_eV": -4.92, "lower_mark_eV": -5.7, "upper_mark_eV": -3.9}, "Zn 3d": {"electrons_per_atom": 10.0, "centre_eV": -7.46, "lower_mark_eV": -7.7, "upper_mark_eV": -7.1}, "In 5s": {"electrons_per_atom": 1.2, "centre_eV": -5.79, "lower_mark_eV": -8.4, "upper_mark_eV": -1.7}, "In 5p": {"electrons_per_atom": 2.4, "centre_eV": -2.71, "lower_mark_eV": -6.5, "upper_mark_eV": -0.4}}, "states_at_the_fermi_level_per_eV_per_atom": 0.45, "mean_states_per_eV_per_atom_in_ranges_from_the_fermi_level": {"−1.5 to 0 eV": 0.53, "−0.3 to 0 eV": 0.5, "0 to 0.3 eV": 0.43, "0 to 1.5 eV": 0.41}, "shares_at_the_fermi_level_percent": {"La 5d": 39, "In 5p": 38, "Au 5d": 6, "La 4f": 5, "In 5s": 3, "the rest": 10}, "states_at_the_fermi_level_per_eV_per_atom_of_its_element": {"La 5d": 0.87, "La 4f": 0.11, "Au 5d": 0.088, "Zn 3d": 0.009, "In 5s": 0.034, "In 5p": 0.43}}, "ground_state": {"method": "r²SCAN", "program": "our DFT code", "energy_above_hull_meV_per_atom": 22, "magnetic_order": "none"}, "repeats": [{"of": "the analysis of the shells", "report": ["Our own script projected VASP's r²SCAN states of our DFT code's structure on free atoms' orbitals, made orthogonal by Löwdin's method, so counts and shares are approximate.", "Filled states per atom, of the shells that this analysis covers, with their centre, and in brackets their mean energies around the 10% and the 90% mark: La 5d, 2.1 electrons at −2.11 eV (−6.34 to −0.23); La 4f, 0.2 electrons at −1.55 eV (−5.07 to −0.16); Au 5d, 9.6 electrons at −4.94 eV (−5.76 to −3.93); Zn 3d, 10.0 electrons at −7.46 eV (−7.73 to −7.12); In 5s, 1.2 electrons at −5.77 eV (−8.42 to −1.68); In 5p, 2.4 electrons at −2.72 eV (−6.57 to −0.42).", "Energies are from the Fermi level, and states are counted down to −12 eV, or −17 for La 5d, Zn 3d, In 5s and In 5p. A shell may have gaps between its marks, and a little weight in a distant band can pull either one far out. The d shell of La is wide enough to take in part of its neighbours' states, so its count can be too high. The f shell of La is empty in the free atom, so what is counted in it is mixed in from other states, and depends much on the projection."]}, {"of": "the analysis of the Fermi level", "report": ["Our own script projected VASP's r²SCAN states of our DFT code's structure on free atoms' orbitals, made orthogonal by Löwdin's method, so counts and shares are approximate.", "States at the Fermi level, per eV and per atom of each element: La 5d 0.922, La 4f 0.115, Au 5d 0.090, Zn 3d 0.009, In 5s 0.037 and In 5p 0.447. So the states there are 39% La 5d, 5% La 4f, 6% Au 5d, 3% In 5s, 38% In 5p and 10% in other orbitals. The d shell of La is wide enough to take in part of its neighbours' states, so its share can be too high. The f shell of La is empty in the free atom, so its share depends much on the projection.", "All the states, of both spins, per eV and atom: 0.475 at the Fermi level. Below it they average 0.497 over 0.3 eV and 0.534 over 1.5 eV, and above it 0.432 and 0.409.", "Within 1.5 eV of the Fermi level, and averaged over about 0.1 eV, that density is highest (1.40) at the upper end of that range. It is lowest (0.29) at +0.90 eV."]}], "notes_on_the_results": {"notes": ["Within 1.5 eV of the Fermi level the density of states, per eV and atom and averaged over about 0.1 eV, is highest (1.40) at the upper end of that range. Within 1.5 eV of the Fermi level it is lowest (0.29) at +0.90 eV."]}, "run_times": {"this_property": ["Our DFT code, r²SCAN single point with density of states (10 atoms, 192 k-points, 1,350-point k-mesh for the density of states): 39 s on 16 vCPUs (AMD EPYC)."]}}